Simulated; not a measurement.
{"formula": "Hf2TiPt", "space_group": "P4/mmm", "property": "optical response and colour of a metal", "method": {"name": "r²SCAN", "program": "dft", "known_error": "In our tests on 21 metals, its reflectance near 633 nm missed the measured one by 4 percentage points in the median, but by 19 to 28 in copper, TiN and AuAl₂, and in an earlier test by 38 in VN."}, "notes": ["The spectrum is that of independent particles, without local fields or spin–orbit coupling. The free electrons' damping isn't calculated, but taken as 0.1 eV. The transitions between bands are smeared by 0.1 eV, and their lifetimes, which would smooth peaks and dips, are left out.", "A reflectance is a flat surface's at normal incidence, and the colour is that of its mirror reflection in daylight. They and ε are means over polarisations. The film is free-standing and has that mean ε, and the sunlight is AM1.5G. The sphere is far smaller than the wavelength, and a value for a range is a mean over photon energy.", "These are the figures of the magnetic order that is given, and can change much with that order. The plasma energy and colour can be far off if the moments are false.", "The lowest plasmon is taken as the first energy at which ε₁ rises through zero with an ε₂ under 2, or under 5 if that zero is sharp. The strongest peak of energy loss can lie far higher. Over 8 eV ε₁ often grazes zero, so the plasmon can be many eV wide, and another zero could have counted. Its energy hasn't been tested against measurement.", "The remaining notes are on the crystal's structure and ground state.", "r²SCAN can give a metal moments that are too large, or that the real one lacks, and can choose the wrong order."], "values": {"unscreened_plasma_energy_of_free_electrons_eV": 3.35, "least_unscreened_plasma_energy_over_polarisations_eV": 3.22, "polarisation_of_plasmon_and_onset": "none, as they are those of the mean ε", "lowest_plasmon_eV": 12.93, "interband_onset_eV": null, "reflectance_percent": {"450 nm": 47, "550 nm": 58, "633 nm": 61, "650 nm": 60}, "permittivity_at_633_nm": {"ε1": -5.2, "ε2": 25}, "interband_ε2": {"0.5 eV": 67, "0.75 eV": 51, "1 eV": 33, "1.25 eV": 34, "1.5 eV": 32, "2 eV": 24, "3 eV": 9.2, "5 eV": 11}, "plasmonic_quality_−ε1/ε2_at_633_nm": 0.21, "colour_CIELAB": {"L*": 81, "a*": 0, "b*": 11, "C*": 11}, "sunlight_absorbed_by_an_opaque_piece_percent": 41, "daylight_through_a_10_nm_film_percent": 26, "width_of_hyperbolic_range_eV": 0.0, "absorption_of_a_small_sphere_in_water_um2_per_um3": {"400 to 700 nm": 19, "700 to 1350 nm": 4.5}, "mean_interband_ε2_from_800_to_2500_nm": 41}, "structure": {"cell": {"a": 3.381, "c": 6.603}, "sites": [["Hf", "2g", 0, 0, 0.2572], ["Ti", "1c", 0.5, 0.5, 0], ["Pt", "1d", 0.5, 0.5, 0.5]], "relaxed_in": "r²SCAN", "starting_structure": "a calculated one from the Alexandria database"}, "ground_state": {"method": "r²SCAN", "program": "dft", "energy_above_hull_meV_per_atom": 78, "magnetic_order": "antiferromagnetic"}, "notes_on_the_results": {"notes": ["The free electrons' plasma energy is 3.35 eV (3.4 across c and 3.2 along c). The mean ε₁ first rises through zero at 1.07 eV, but with an ε₂ of 32 that is too damped to count as a plasmon. The lowest zero that is sharp, or has little loss, is the plasmon at 12.93 eV.", "Up to 8 eV, the mean ε₂ of the transitions between bands has a local peak of 13 at 4.5 eV. It is already over 1 at 0.3 eV, the lowest energy that is looked at, so no onset is given. A clear window, in which it stays under 1 just above the plasmon, is looked for only where the plasmon lies under 5 eV.", "At 633 nm, depending on the polarisation, it reflects 63% across c and 55% along c, a contrast of 9 points by the unrounded values.", "Between 0.5 and 5 eV, a small sphere of it in water absorbs with its most prominent peak at 2.99 eV, where its cross-section for each volume is 30 μm² per μm³ and ε is −0.52 + 8.6i for the polarisation that absorbs most. By 5 eV that cross-section has risen further, to 45. The sphere's plasmon needs ε₁ near −3.5 and a small ε₂.", "From 2.25 eV to 3.03 eV, ε₁ is negative for one polarisation and positive for another, and that is the widest of several such stretches. But to count as hyperbolic it has to be larger in size than ε₂ in both, and no such range is 0.05 eV wide. Within that stretch it comes nearest at 2.90 eV, where ε is −1.3 + 9.2i across c and 1.5 + 11i along c."]}, "run_times": {"this_property": ["r²SCAN single point with independent-particle optics (8 atoms, 1,568 k-points, 392-point k-mesh for the optics, 168 bands, k·p interpolation between the k-points, spin-polarised): 80 s on 16 vCPUs (Intel Xeon)."]}}